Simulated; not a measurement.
{"formula": "SrV2O(PO4)2", "space_group": "Pnma", "property": "relaxed structure and formation energy", "method": {"name": "r²SCAN+U (U = 1 eV on V)", "program": "dft", "known_error": "On oxides and halides with a U in our tests, it missed measured formation enthalpies by 0.03 eV per atom and volumes by 1% on average. Its competing phases and elements may have used any of our builds. Put on one zero, their energies agreed within 0.13 meV per atom in nine of ten, but about one magnetic run in fifty ended in another state."}, "notes": ["A learned potential took the relaxation's first steps, and DFT finished it. No distortion of lower symmetry was looked for, except any that an order of spins or orbitals brings, so the crystal may be unstable against one.", "The hull is built from a list of measured and predicted phases of these elements, in the same method. Most of those were relaxed by a learned potential and then loosely by DFT, which in a few left the potential's cell as it was.", "The energies of the metals with a U, and of O₂, F₂ and Cl₂, each have a shift that is fitted to measured formation enthalpies.", "A label such as V1 counts that element's sites, in the structure's order.", "The formation energy is relative to fcc Sr (ferromagnetic in r²SCAN, unlike the real metal; the moments lower that metal by about 8 meV per Sr atom), V's fitted energy, black P (measured enthalpies usually start from red P or else from white P, which lies higher) and O₂'s fitted energy.", "Our list of phases has no other structure of this formula, so none was compared.", "In our tests on oxides, the gap in r²SCAN with a U missed measured ones by 0.5 eV on average, and was about as often too wide as too narrow.", "r²SCAN+U can choose the wrong magnetic order, or give one to a crystal that really has none."], "caution": "Some of these results are doubtful; see the notes after them.", "values": {"formation_energy_eV_per_atom": -2.792, "energy_above_hull_meV_per_atom": 0, "band_gap_eV": 0.92, "gap_is_direct": true, "least_direct_gap_eV": 0.92, "density_g_per_cm3": 3.73, "volume_Å3_per_atom": 12.58, "magnetic_order": "ferromagnetic", "kind_of_order_is_decided_in_this_method": false, "net_moment_μB_per_formula_unit": 4.0, "dimensions_of_bonding": 3, "is_polar": false, "nearest_neighbours_Å": {"P–O": 1.51, "V–O": 1.88, "Sr–O": 2.44}, "neighbours": {"Sr": "7 O (6 at 2.44 to 2.61 and 1 at 2.98 Å) [1 more O at 3.27 Å]", "V1 and V2": "6 O at 1.88 to 2.19 Å [VO₆ octahedron, uneven bonds, angles 67 to 109°]", "P1 and P2": "4 O at 1.51 to 1.56 Å", "O1": "1 P at 1.51 Å and 1 V at 1.90 Å (P–O–V 173°)", "O2": "3 V (1 at 1.88 and 2 at 2.05 Å) and 1 Sr at 2.98 Å", "O3, O4, O6 and O7": "1 P at 1.53 to 1.54 Å, 1 V at 2.00 to 2.19 Å (P–O–V 94 to 139°) and 1 Sr at 2.44 to 2.61 Å", "O5": "1 P at 1.56 Å and 2 V at 2.10 Å"}, "shortest_distances_of_other_pairs_Å": {"Sr–P": 3.13, "V–V": 3.28, "Sr–V": 3.64}, "lowest_mixture_of_other_formulas": [{"formula": "V4O3(PO4)2", "space_group": "P-1", "share_of_atoms": 0.607, "formation_energy_eV_per_atom": -2.559, "structure_is_from": "our own calculations"}, {"formula": "Sr2P2O7", "space_group": "Pnma", "share_of_atoms": 0.393, "formation_energy_eV_per_atom": -3.117, "structure_is_from": "the Materials Project"}], "energy_above_that_mixture_meV_per_atom": -14}, "measured": ["Measured at an unlisted temperature: a = 14.220 Å, b = 6.514 Å and c = 7.517 Å (Boudin et al., Journal of Solid State Chemistry, 1996; COD 1001748). The relaxed volume is 1.2% larger. In the measured cell, the relaxed fractional coordinates put every atom within 0.03 Å of its measured place.", "Measured: volume 12.43 Å³/atom (diffraction)."], "structure": {"cell": {"a": 14.227, "b": 6.569, "c": 7.538}, "sites": [["Sr", "4c", 0.2189, 0.25, 0.1227], ["V", "4a", 0, 0, 0], ["V", "4c", 0.1169, 0.25, 0.6551], ["P", "4c", 0.3099, 0.25, 0.6111], ["P", "4c", 0.4386, 0.25, 0.1461], ["O", "4c", 0.0126, 0.25, 0.4975], ["O", "4c", 0.0551, 0.25, 0.8759], ["O", "4c", 0.2339, 0.25, 0.4656], ["O", "4c", 0.2508, 0.25, 0.7822], ["O", "4c", 0.4902, 0.25, 0.3283], ["O", "8d", 0.1262, 0.5638, 0.6393], ["O", "8d", 0.1264, 0.5611, 0.1014]], "relaxed_in": "r²SCAN+U (U = 1 eV on V)", "before_relaxation": {"source": "a measured one from the Crystallography Open Database", "space_group": "Pnma", "cell": {"a": 14.22, "b": 6.514, "c": 7.517}, "sites": [["Sr", "4c", 0.2194, 0.25, 0.1229], ["V", "4a", 0, 0, 0], ["V", "4c", 0.1179, 0.25, 0.6532], ["P", "4c", 0.3108, 0.25, 0.6119], ["P", "4c", 0.4389, 0.25, 0.145], ["O", "4c", 0.0136, 0.25, 0.495], ["O", "4c", 0.0548, 0.25, 0.876], ["O", "4c", 0.2352, 0.25, 0.468], ["O", "4c", 0.2504, 0.25, 0.781], ["O", "4c", 0.4889, 0.25, 0.329], ["O", "8d", 0.1256, 0.563, 0.6372], ["O", "8d", 0.1266, 0.5607, 0.1026]]}}, "notes_on_the_results": {"notes": ["Through its 7 O, Sr shares edges with 3 V and 1 P, and corners with 3 V and 4 P. Through its 6 O, V1 shares edges with 2 Sr and 2 V, and corners with 2 V (V–O–V 126°) and 4 P. Through its 6 O, V2 shares edges with 1 Sr and 1 P, and corners with 3 Sr, 2 V (V–O–V 126°) and 3 P. Through its 4 O, P1 shares an edge with 1 V, and corners with 4 Sr and 2 V. Through its 4 O, P2 shares an edge with 1 Sr, and corners with 5 V.", "The relaxed crystal is itself among the listed phases, one from the Materials Project, and the Materials Project or the COD lists a sample in its space group.", "The magnetic order is undecided, since the lowest states are too close to rank with confidence.", "Occupations of the d shells' natural orbitals, out of 1 for each spin, with U = 1 eV on V: V1, majority 0.99, 0.98, 0.30, 0.20, 0.13 and minority 0.21, 0.18, 0.09, 0.06, 0.05; V2, majority 0.99, 0.98, 0.27, 0.19, 0.16 and minority 0.21, 0.17, 0.11, 0.07, 0.06.", "The electrons with a U may settle in several states, and this is the lowest that a search found in this cell.", "The band gap is direct, at Γ. Both edges of the gap belong to the majority spin."]}, "run_times": {"relaxation_and_ground_state": ["The learned potential PET-OMat, first guess at the structure, which DFT may not use (56 atoms): 13 s on 4 vCPUs (AMD EPYC).", "r²SCAN+U single point, 40 runs: from 22 s (56 atoms, 24 k-points, light settings) to 2.0 min (112 atoms, 12 k-points, spin-polarised, light settings) on 16 vCPUs, summing to 33 min.", "r²SCAN+U single point, 2 runs (56 atoms, 8 k-points, spin-polarised, light settings): 38 to 39 s each on 4 vCPUs (AMD EPYC).", "r²SCAN+U search for the lowest filling of the orbitals, 2 runs (56 atoms, 4 k-points, spin-polarised, light settings): 41 s to 3.5 min each on 4 vCPUs (AMD EPYC).", "r²SCAN+U relaxation (56 atoms, 24 k-points, spin-polarised, 7 steps): 79 s on 16 vCPUs (AMD EPYC).", "r²SCAN+U single point with band energies, 2 runs (56 atoms, 60 k-points, spin-polarised): 51 s (bands at 10 k-points) and 2.3 min (bands at 72 k-points) on 16 vCPUs (AMD EPYC).", "Together these used 10 vCPU-hours."]}}